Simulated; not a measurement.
{"formula": "MgGa4O7", "space_group": "C2/c", "property": "surface energy and band edges", "of": {"face": "(3 1 -1)", "termination": "2 O, with Ga2O at 0.37 Å beneath it as cut"}, "method": {"name": "r²SCAN on a slab, with HSE06 for the band edges that are marked so", "program": "dft", "known_error": "In our tests on ten faces, ionisation energies were on average 0.4 eV off in HSE06 and 0.8 in r²SCAN, and up to 1.1 and 1.7 too low (MgO), and seven faces' affinities 0.3 and 0.4 eV off on average, and up to 0.9 and 1.2; the surface energy is untested."}, "notes": ["The band edges are the crystal's own, and leave out the face's states in the gap.", "The cut breaks 7.0 Ga–O (1.84 to 1.86 Å) and 2.3 Mg–O (2.01 Å) bonds per nm², for the two new faces together.", "The slab is bare and stoichiometric. A learned potential (PET-OMat) chose its cut and starting positions, from which r²SCAN relaxed it, with its middle held. A reconstruction may have been missed.", "The remaining notes are on the crystal's structure and ground state.", "The gap in r²SCAN is typically 20 to 30% too narrow, by our tests."], "caution": "Some of these results are doubtful; see the notes after them.", "values": {"surface_energy_J_per_m2": 1.09, "ionisation_energy_eV": 7.83, "electron_affinity_eV": 4.47, "ionisation_energy_hse06_eV": 8.63, "electron_affinity_hse06_eV": 4.12, "gap_at_face_eV": 2.83, "filled_surface_states_above_valence_top_eV": 0.52, "tensile_surface_stress_averaged_over_directions_N_per_m": 0.6, "outer_atoms_move_out_from_slab_middle_A": {"O": 0.02}}, "structure": {"cell": {"a": 12.581, "b": 8.856, "c": 5.471, "beta": 104.97}, "sites": [["Mg", "4e", 0, 0.2194, 0.25], ["Ga", "8f", 0.1212, 0.4359, 0.7133], ["Ga", "8f", 0.1465, 0.0836, 0.8319], ["O", "4e", 0, 0.4541, 0.25], ["O", "8f", 0.1014, 0.2414, 0.6141], ["O", "8f", 0.1053, 0.0849, 0.1302], ["O", "8f", 0.1994, 0.4364, 0.0553]], "relaxed_in": "r²SCAN", "starting_structure": "a guess, made by putting other elements into another crystal's structure, and relaxing or resizing it with learned potentials", "slab": {"atoms": 120, "thickness_A": 17.1, "surface_cell": {"a": 8.45, "b": 10.41, "gamma": 101.9}}}, "ground_state": {"method": "r²SCAN", "program": "dft", "energy_above_hull_meV_per_atom": 41, "magnetic_order": "none"}, "notes_on_the_results": {"notes": ["Relaxing forms new Ga–O bonds of 1.88 Å in place of severed ones.", "It moves Ga atoms by up to 1.3 Å, so the values are of a face that has rearranged, and may no longer end as it was cut."]}, "run_times": {"this_property": ["The learned potential PET-OMat, first guess at the structure, which DFT may not use (24 atoms): 9 s on 4 vCPUs (AMD EPYC).", "The learned potential PET-OMat, screening and relaxations of candidate slabs, 4 runs: from 1.8 min (at most 128 atoms, 1 face) to 12 min (at most 128 atoms, 14 faces) on 16 vCPUs, summing to 21 min.", "r²SCAN relaxation in a fixed cell, 5 runs (cell with vacuum): from 13 s (48 atoms, 6 k-points, 6 steps) to 73 s (144 atoms, 4 k-points, 7 steps) on 16 vCPUs (AMD EPYC), summing to 3.4 min.", "r²SCAN single point, 7 runs (cell with vacuum): from 14 s (72 atoms, 4 k-points) to 72 s (144 atoms, 6 k-points) on 16 vCPUs (AMD EPYC), summing to 3.7 min.", "r²SCAN single point, 3 runs (24 atoms): from 15 s (54 k-points) to 25 s (48 k-points) on 4 vCPUs (AMD EPYC), summing to 55 s.", "r²SCAN single point with band energies, 2 runs (6 k-points, bands at 17 k-points, cell with vacuum): 83 s (120 atoms) and 2.5 min (144 atoms) on 16 vCPUs (AMD EPYC).", "r²SCAN single point with band energies, 2 runs (24 atoms, bands at 1 k-point): 9 s (30 k-points) and 9 s (36 k-points) on 4 vCPUs (AMD EPYC).", "HSE06 single point with band energies (24 atoms, 30 k-points, bands at 2 k-points): 36 s on 16 vCPUs (AMD EPYC).", "HSE06 single point, 2 runs (4 k-points, cell with vacuum): 1.9 min (72 atoms) and 3.3 min (96 atoms) on 16 vCPUs (AMD EPYC).", "Together these used 10 vCPU-hours.", "These runs were for 3 cuts of its faces together."]}}